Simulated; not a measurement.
{"formula": "Mn2P2O7", "space_group": "P2_1/c", "property": "magnetic ground state among collinear orders", "method": {"name": "r²SCAN+U (U = 1.7 eV on Mn)", "program": "dft", "known_error": "On oxides and halides with a U in our tests, it told rightly whether a magnet has a net moment or is an antiferromagnet in 158 of 184, missed measured ordered moments by 0.3 μB on average, and gave an order to 10 of 11 that really have none. Its competing phases and elements may have used one too. Put on one zero, their energies agreed within 0.13 meV per atom in nine of ten, but about one magnetic run in fifty ended in another state."}, "notes": ["The moments are spins alone, and a site's is that within a sphere whose radius is about 0.4 of its atom's shortest bond.", "A label such as O2 counts that element's sites, in the structure's order.", "In our tests on oxides of divalent Mn or Ni, the gap in r²SCAN with a U was mostly too narrow, by up to 1.8 eV."], "caution": "Some of these results are doubtful; see the notes after them.", "values": {"magnetic_order": "antiferromagnetic", "kind_of_order_is_decided_in_this_method": true, "net_moment_μB_per_formula_unit": 0.0, "site_moments_μB": {"Mn": [4.25, -4.25], "O2": [0.03, -0.03], "O3": [0.03, -0.03], "O4": [0.04, -0.04]}, "list_of_orders": [{"order": "the ground state's order (spins opposed in none of the Mn–Mn pairs at 3.36 Å, none at 3.48 Å and all at 4.55 Å)", "energy_meV_per_magnetic_atom": -1.7}, {"order": "spins opposed in half of the Mn–Mn pairs at 3.36 Å, none at 3.48 Å and none at 4.55 Å", "energy_meV_per_magnetic_atom": -1.6}, {"order": "spins opposed in half of the Mn–Mn pairs at 3.36 Å, none at 3.48 Å and all at 4.55 Å", "energy_meV_per_magnetic_atom": -0.9}, {"order": "spins opposed in none of the Mn–Mn pairs at 3.36 Å, all at 3.48 Å and none at 4.55 Å", "energy_meV_per_magnetic_atom": -0.7}, {"order": "spins opposed in all of the Mn–Mn pairs at 3.36 Å, all at 3.48 Å and all at 4.55 Å", "energy_meV_per_magnetic_atom": -0.2}, {"order": "parallel spins", "energy_meV_per_magnetic_atom": 0}]}, "structure": {"cell": {"a": 4.547, "b": 10.328, "c": 5.407, "beta": 97.12}, "sites": [["Mn", "4e", 0.3975, 0.1534, 0.5899], ["P", "4e", 0.1418, 0.6103, 0.35], ["O", "2a", 0, 0, 0], ["O", "4e", 0.1133, 0.1977, 0.2533], ["O", "4e", 0.2878, 0.5442, 0.1438], ["O", "4e", 0.3703, 0.6781, 0.5357]], "relaxed_in": "r²SCAN+U (U = 1.7 eV on Mn)", "starting_structure": "a calculated one from the Alexandria database"}, "ground_state": {"method": "r²SCAN+U", "program": "dft", "energy_above_hull_meV_per_atom": 0}, "notes_on_the_results": {"notes": ["By their coarse meshes of k-points, the list's energies can be several meV off.", "Spins are parallel out to 3.48 Å, and opposed in all of the Mn–Mn pairs at 4.55 Å and in all at 4.82 Å. The spins form (100) layers 0.9 to 3.6 Å apart, two up and two down.", "This is the lowest state found from 13 collinear starts. The list's distances and energies, per Mn, are from rougher runs with fewer k-points, on the structure relaxed from parallel spins. With the full k-points, and relaxed only where that promised a gain, this state lies 1.7 meV per Mn below parallel spins. Relaxing this order promised next to no gain, so its structure is the one to which the parallel start relaxed. The list leaves out further states, from −0.6 up."]}}